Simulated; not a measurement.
{"formula": "CeFeO3", "space_group": "Pnma", "property": "relaxed structure and formation energy", "method": {"name": "r²SCAN+U (U = 1 eV on Ce and 2.5 eV on Fe)", "program": "dft", "known_error": "On oxides and halides of Ce and uranium in our tests, it missed measured formation enthalpies by 0.04 eV per atom on average."}, "notes": ["DFT took every step of the relaxation. No distortion of lower symmetry was looked for, except any that an order of spins or orbitals brings, so the crystal may be unstable against one.", "The hull is built from a list of measured and predicted phases of these elements, in the same method. Most of those were relaxed by a learned potential and then loosely by DFT, which in a few left the potential's cell as it was.", "The energies of the metals with a U, and of O₂, F₂ and Cl₂, each have a shift that is fitted to measured formation enthalpies.", "A label such as O1 counts that element's sites, in the structure's order.", "The formation energy is relative to Ce's fitted energy, Fe's fitted energy and O₂'s fitted energy.", "The electrons with a U may settle in several states, and this is the lowest that a search found in this cell. The moment on Ce is the spin alone, without the orbital moment, which opposes the spin and is usually larger.", "In our tests on oxides, the gap in r²SCAN with a U missed measured ones by 0.5 eV on average, and was about as often too wide as too narrow.", "r²SCAN+U can choose the wrong magnetic order, or give one to a crystal that really has none."], "caution": "Some of these results are doubtful; see the notes after them.", "values": {"formation_energy_eV_per_atom": -2.83, "energy_above_hull_meV_per_atom": 8, "band_gap_eV": 0.67, "gap_is_direct": true, "least_direct_gap_eV": 0.67, "density_g_per_cm3": 6.7, "volume_Å3_per_atom": 12.09, "magnetic_order": "ferrimagnetic", "kind_of_order_is_decided_in_this_method": false, "net_moment_μB_per_formula_unit": 1.0, "dimensions_of_bonding": 3, "is_polar": false, "nearest_neighbours_Å": {"Fe–O": 2.01, "Ce–O": 2.37}, "neighbours": {"Ce": "8 O at 2.37 to 2.76 Å [2 more O at 3.17 to 3.18 Å]", "Fe": "6 O (2 at 2.01 and 4 at 2.02 Å) [FeO₆ octahedron]", "O1": "2 Fe at 2.01 Å (153° apart) and 2 Ce at 2.37 and 2.52 Å", "O2": "2 Fe at 2.02 Å (153° apart) and 3 Ce (1 at 2.40, 1 at 2.66 and 1 at 2.76 Å)"}, "shortest_distances_of_other_pairs_Å": {"Ce–Fe": 3.25, "Ce–Ce": 3.86, "Fe–Fe": 3.92}, "lowest_mixture_of_other_formulas": [{"formula": "CeO2", "space_group": "Fm-3m", "share_of_atoms": 0.6, "formation_energy_eV_per_atom": -3.768, "structure_is_from": "the Materials Project"}, {"formula": "Fe3O4", "space_group": "Imma", "share_of_atoms": 0.35, "formation_energy_eV_per_atom": -1.65, "structure_is_from": "the Materials Project"}, {"formula": "Fe", "share_of_atoms": 0.05}], "energy_above_that_mixture_meV_per_atom": 8}, "measured": ["Measured: density 6.827 g/cm³ (perovskite, from unit-cell volume)."], "structure": {"cell": {"a": 5.611, "b": 7.835, "c": 5.499}, "sites": [["Ce", "4c", 0.0385, 0.25, 0.4916], ["Fe", "4a", 0, 0, 0], ["O", "4c", 0.4789, 0.25, 0.5821], ["O", "8d", 0.2088, 0.5434, 0.7081]], "relaxed_in": "r²SCAN+U (U = 1 eV on Ce and 2.5 eV on Fe)", "before_relaxation": {"source": "a calculated one from the Open Quantum Materials Database", "space_group": "Pnma", "cell": {"a": 5.642, "b": 7.847, "c": 5.518}, "sites": [["Ce", "4c", 0.0452, 0.25, 0.4896], ["Fe", "4a", 0, 0, 0], ["O", "4c", 0.4802, 0.25, 0.5809], ["O", "8d", 0.2102, 0.5434, 0.7105]]}}, "notes_on_the_results": {"notes": ["Through its 8 O, Ce shares faces with 2 Fe, edges with 4 Ce and 4 Fe, and corners with 6 Ce and 2 Fe. Through its 6 O, Fe shares faces with 2 Ce, edges with 4 Ce, and corners with 2 Ce and 6 Fe (Fe–O–Fe 153°).", "Started from a learned potential's guess instead, DFT relaxes the crystal into another form, which isn't clearly lower.", "Learned potentials relaxed some other structures of this formula and put them higher, and DFT didn't calculate them, so one may still be lower.", "The lowest calculated mixture of competing phases rests on the fitted energy of Fe, with which that metal's compounds are usually off by 0.1 eV for each of its atoms, and seldom by over 0.3. Alloys and other metal-rich compounds of Fe are left out in r²SCAN+U, and one of them might lower the mixture.", "The magnetic order is undecided, since the lowest states are too close to rank with confidence.", "The gap depends on the order: in r²SCAN+U and on the same k-points, another state, with opposed spins and no net moment, has a gap that is 0.06 eV wider.", "Occupations of the f and d shells' natural orbitals, out of 1 for each spin, with U = 1 eV on Ce and 2.5 eV on Fe: Ce, majority 0.99, 0.03 × 2, 0.02, 0.01 × 3 and minority 0.03, 0.02 × 2, 0.01 × 4; Fe, majority 1.00 × 3, 0.99 × 2 and minority 0.28, 0.27, 0.10 × 2, 0.09.", "The band gap is direct, at Γ. Both edges of the gap belong to the majority spin."]}, "run_times": {"relaxation_and_ground_state": ["The learned potential PET-OMat, first guess at the structure, which DFT may not use (20 atoms): 10 s on 4 vCPUs (AMD EPYC).", "r²SCAN+U single point, 17 runs (20 atoms): from 38 s (72 k-points, light settings) to 9.0 min (36 k-points, spin-polarised) on 4 vCPUs (Intel Xeon), summing to 43 min.", "r²SCAN+U single point, 59 runs (spin-polarised): from 33 s (20 atoms, 72 k-points, light settings) to 10 min (20 atoms, 150 k-points) on 16 vCPUs, summing to 1.9 h.", "r²SCAN+U relaxation, 10 runs (20 atoms, spin-polarised): from 2.8 min (72 k-points, 5 steps) to 34 min (90 k-points, 9 steps) on 16 vCPUs, summing to 2.1 h.", "r²SCAN+U search for the lowest filling of the orbitals, 3 runs (20 atoms, spin-polarised, light settings): from 50 s (12 k-points) to 6.8 min (18 k-points) on 4 vCPUs (Intel Xeon), summing to 12 min.", "r²SCAN+U relaxation, with its SCF unconverged (20 atoms, 90 k-points, spin-polarised): 3.1 min on 16 vCPUs (Intel Xeon).", "r²SCAN+U single point with band energies, 2 runs (20 atoms, 150 k-points, spin-polarised): 1.7 min (bands at 15 k-points) and 2.9 min (bands at 165 k-points) on 16 vCPUs (Intel Xeon).", "Together these used 70 vCPU-hours."]}}